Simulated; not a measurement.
{"formula": "Ca2MnTiO6", "space_group": "I4/m", "property": "lattice thermal conductivity", "of": {"temperature_K": 300}, "method": {"name": "harmonic phonons by finite displacements in r²SCAN+U", "program": "Our DFT code for the forces and phonopy 4.13 for the interpolation, with our own scripts for the force constants and sums", "known_error": "In our tests of r²SCAN, 11 of 136 crystals with a measured structure had an imaginary mode, and in 7 crystals whose lowest mode was at 20i to 73i cm⁻¹, VASP's lay within 9 cm⁻¹ of it."}, "notes": ["The remaining notes are on the crystal's structure and ground state.", "A real form can lie above another if it is made at high pressure or temperature. DFT can also misrank two forms, as r²SCAN puts rutile above anatase, and hcp Co above bcc.", "In our tests on oxides, the gap in r²SCAN with a U missed measured ones by 0.5 eV on average, and was about as often too wide as too narrow.", "r²SCAN+U can choose the wrong magnetic order, or give one to a crystal that really has none."], "caution": "Some of these results are doubtful; see the notes after them.", "values": {"conductivity_W_per_m_K": null}, "structure": {"cell": {"a": 5.294, "c": 7.662}, "sites": [["Ca", "4d", 0, 0.5, 0.25], ["Mn", "2a", 0, 0, 0], ["Ti", "2b", 0, 0, 0.5], ["O", "4e", 0, 0, 0.2463], ["O", "8h", 0.1928, 0.2999, 0]], "relaxed_in": "r²SCAN+U (U = 1.7 eV on Mn and 1.4 eV on Ti)", "starting_structure": "a calculated one from the Open Quantum Materials Database"}, "ground_state": {"method": "r²SCAN+U", "program": "our DFT code", "energy_above_hull_meV_per_atom": 13, "magnetic_order": "antiferromagnetic"}, "notes_on_the_results": {"notes": ["No conductivity was calculated, since the Boltzmann equation needs every phonon to be real.", "There are imaginary modes at 2 of the 4 wavevectors that were calculated. The lowest calculated mode is 95i cm⁻¹ at Γ. It has 92% of its kinetic energy on O. O moves furthest. So the crystal would distort at 0 K, unless zero-point motion prevents it. Heat can make such a structure stable, which harmonic phonons can't show.", "The remaining notes are on the crystal's structure and ground state.", "The crystal lies 13 meV per atom above another structure of this formula, one from the Materials Project in space group P2_1/c."]}, "run_times": {"this_property": ["Our DFT code, r²SCAN+U single point (20 atoms, 108 k-points, spin-polarised): 53 s on 4 vCPUs (Intel Xeon).", "Our DFT code, r²SCAN+U single point, 46 runs (spin-polarised): from 7 s (20 atoms, 108 k-points) to 68 s (40 atoms, 54 k-points) on 16 vCPUs, summing to 28 min.", "Our DFT code, PBEsol+U single point, 2 runs (20 atoms, spin-polarised): 10 s (36 k-points) and 23 s (200 k-points) on 4 vCPUs (Intel Xeon).", "Our DFT code, PBEsol+U relaxation (20 atoms, 36 k-points, spin-polarised, 5 steps): 16 s on 4 vCPUs (Intel Xeon).", "Our DFT code, PBEsol+U single point with band energies, 2 runs (20 atoms, 200 k-points, spin-polarised): 25 s (bands at 46 k-points) and 33 s (bands at 3 k-points) on 16 vCPUs (Intel Xeon).", "Our DFT code, PBEsol+U DFPT permittivity and Born charges with their ground state (20 atoms, 100 k-points, further k-points of its own for the field's response, spin-polarised): 96 s on 16 vCPUs (Intel Xeon).", "phonopy, phonon spectrum and thermal properties from given force constants (10 atoms): 5 s on 4 vCPUs (AMD EPYC).", "phonopy, phonon density of states from given force constants (10 atoms): 3 s on 4 vCPUs (AMD EPYC).", "Together these used 8.2 vCPU-hours."]}}